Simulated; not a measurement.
{"formula": "La2Rh4AgSb3", "space_group": "P-4m2", "property": "optical response and colour of a metal", "method": {"name": "r²SCAN", "program": "dft", "known_error": "In our tests on 21 metals, its reflectance near 633 nm missed the measured one by 4 percentage points in the median, but by 19 to 28 in copper, TiN and AuAl₂, and in an earlier test by 38 in VN."}, "notes": ["The spectrum is that of independent particles, without local fields or spin–orbit coupling. The free electrons' damping isn't calculated, but taken as 0.1 eV. The transitions between bands are smeared by 0.1 eV, and their lifetimes, which would smooth peaks and dips, are left out.", "A reflectance is a flat surface's at normal incidence, and the colour is that of its mirror reflection in daylight. They and ε are means over polarisations. The film is free-standing and has that mean ε, and the sunlight is AM1.5G. The sphere is far smaller than the wavelength, and a value for a range is a mean over photon energy. The dip is the lowest clear local minimum from 390 to 750 nm, and its place is only rough.", "r²SCAN misplaces the f levels of La, so the transitions from or to them are unreliable.", "The lowest plasmon is taken as the first energy at which ε₁ rises through zero with an ε₂ under 2, or under 5 if that zero is sharp. The strongest peak of energy loss can lie far higher. Over 8 eV ε₁ often grazes zero, so the plasmon can be many eV wide, and another zero could have counted. Its energy hasn't been tested against measurement."], "structure": {"cell": {"a": 4.395, "c": 11.006}, "sites": [["La", "2g", 0, 0.5, 0.2596], ["Rh", "1a", 0, 0, 0], ["Rh", "1b", 0.5, 0.5, 0], ["Rh", "2g", 0, 0.5, 0.6382], ["Ag", "1c", 0.5, 0.5, 0.5], ["Sb", "1d", 0, 0, 0.5], ["Sb", "2g", 0, 0.5, 0.8684]], "relaxed_in": "r²SCAN", "starting_structure": "a calculated one from the Alexandria database"}, "values": {"unscreened_plasma_energy_of_free_electrons_eV": 3.03, "least_unscreened_plasma_energy_over_polarisations_eV": 2.39, "polarisation_of_plasmon_and_onset": "across c", "lowest_plasmon_eV": 13.51, "interband_onset_eV": null, "reflectance_percent": {"450 nm": 48, "550 nm": 49, "633 nm": 45, "650 nm": 46}, "permittivity_at_633_nm": {"ε1": 3.8, "ε2": 15}, "dip_in_reflectance": {"wavelength_nm": 630, "reflectance_percent": 45}, "interband_ε2": {"0.5 eV": 43, "0.75 eV": 40, "1 eV": 35, "1.25 eV": 24, "1.5 eV": 18, "2 eV": 15, "3 eV": 10, "5 eV": 6.9}, "colour_CIELAB": {"L*": 75, "a*": -3, "b*": 0, "C*": 3}, "sunlight_absorbed_by_an_opaque_piece_percent": 48, "daylight_through_a_10_nm_film_percent": 27, "width_of_hyperbolic_range_eV": 0.0, "absorption_of_a_small_sphere_in_water_um2_per_um3": {"400 to 700 nm": 17, "700 to 1350 nm": 6.4}, "mean_interband_ε2_from_800_to_2500_nm": 32}, "ground_state": {"method": "r²SCAN", "program": "dft", "energy_above_hull_meV_per_atom": 0, "magnetic_order": "none"}, "notes_on_the_results": {"notes": ["The free electrons' plasma energy is 3.03 eV (3.3 across c and 2.4 along c). The plasmon is given for light polarised across c, where the crystal conducts best. That polarisation's ε₁ first rises through zero at 0.75 eV, but with an ε₂ of 31 that is too damped to count as a plasmon. The lowest zero that is sharp, or has little loss, is the plasmon at 13.51 eV. By axis, the lowest plasmons are: none under 8 eV (a zero at 0.75 eV is too damped) across c and 6.78 eV (a zero at 0.24 eV is too damped) along c.", "For light polarised across c, the ε₂ of the transitions between bands is already over 1 at 0.3 eV, the lowest energy that is looked at, so no onset is given. A clear window, in which it stays under 1 just above the plasmon, is looked for only where the plasmon lies under 5 eV.", "At 633 nm, depending on the polarisation, it reflects 44% across c and 48% along c, a contrast of 4 points.", "The absorption of a small sphere of it in water has no strong, clear peak between 0.5 and 5 eV, but rises to 56 μm² per μm³ by 5 eV. The sphere's plasmon needs ε₁ near −3.5 and a small ε₂.", "From 0.88 eV to 1.75 eV, ε₁ is negative for one polarisation and positive for another, and that is the widest of several such stretches. But to count as hyperbolic it has to be larger in size than ε₂ in both, and no such range is 0.05 eV wide. Within that stretch it comes nearest at 1.59 eV, where ε is 3.8 + 18i across c and −3.5 + 16i along c."]}, "run_times": {"this_property": ["r²SCAN single point with independent-particle optics (10 atoms, 294 k-points, 147-point k-mesh for the optics, 184 bands, k·p interpolation between the k-points): 1.9 min on 4 vCPUs (AMD EPYC)."]}}